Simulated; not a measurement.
{"formula": "Ni4Pt15Cu", "space_group": "P4/mmm", "property": "electric field gradients and quadrupole couplings", "method": {"name": "r²SCAN", "program": "dft", "known_error": "These runs use the DFT code's usual PAW data, as the ground state did."}, "notes": ["The gradients are for atoms at rest. Vzz is the tensor's principal value of largest size. A coupling is the size of eQVzz/h, for the isotope's tabulated quadrupole moment Q (Stone, IAEA, INDC(NDS)-0833, 2021). A site's number counts its element's sites in the structure's order.", "Spin–orbit coupling is left out, which can move the gradients at and beside Pt. In our tests it moved some heavy elements' by next to nothing, and Bi's in Bi₂Se₃ by over half.", "The gradients are those of the magnetic state, whose order, uneven filling of the orbitals or slight distortion can give a site a gradient or an asymmetry that the structure's symmetry forbids. Where it makes a site's atoms differ, the largest is given. An NQR line leaves out the hyperfine field of that order, which would split it.", "The remaining notes are on the crystal's structure and ground state.", "r²SCAN can give a metal moments that are too large, or that the real one lacks, and can choose the wrong order."], "caution": "Some of these results are doubtful; see the notes after them.", "structure": {"cell": {"a": 3.854, "c": 19.272}, "sites": [["Ni", "2g", 0, 0, 0.2014], ["Ni", "2g", 0, 0, 0.3999], ["Pt", "1c", 0.5, 0.5, 0], ["Pt", "2e", 0, 0.5, 0.5], ["Pt", "2h", 0.5, 0.5, 0.2002], ["Pt", "2h", 0.5, 0.5, 0.4001], ["Pt", "4i", 0, 0.5, 0.1008], ["Pt", "4i", 0, 0.5, 0.3], ["Cu", "1a", 0, 0, 0]], "relaxed_in": "r²SCAN", "starting_structure": "a calculated one from the Alexandria database"}, "values": {"sites": {"Ni1": {"Vzz_1e21_V_per_m2": null}, "Ni2": {"Vzz_1e21_V_per_m2": null}, "Pt1": {"Vzz_1e21_V_per_m2": -3.24, "asymmetry": 0.0, "Vzz_axis": "along c"}, "Pt2": {"Vzz_1e21_V_per_m2": -2.59, "asymmetry": 0.04, "Vzz_axis": "at right angles to c"}, "Pt3": {"Vzz_1e21_V_per_m2": -3.18, "asymmetry": 0.0, "Vzz_axis": "along c"}, "Pt4": {"Vzz_1e21_V_per_m2": -3.13, "asymmetry": 0.0, "Vzz_axis": "along c"}, "Pt5": {"Vzz_1e21_V_per_m2": -4.23, "asymmetry": 0.26, "Vzz_axis": "at right angles to c"}, "Pt6": {"Vzz_1e21_V_per_m2": -2.72, "asymmetry": 0.16, "Vzz_axis": "at right angles to c"}, "Cu": {"Vzz_1e21_V_per_m2": 0.29, "asymmetry": 0.0, "isotope": "63Cu", "quadrupole_coupling_size_MHz": 1.54, "highest_NQR_line_MHz": 0.769}}}, "ground_state": {"method": "r²SCAN", "program": "dft", "energy_above_hull_meV_per_atom": 13, "magnetic_order": "antiferromagnetic"}, "notes_on_the_results": {"notes": ["In 10²¹ V/m², Vzz comes out as +3.26 (asymmetry 0.00) at Ni1 and −1.31 (asymmetry 0.00) at Ni2. That isn't given as a value, since it changes much with the k-points.", "At Pt3, a coarser mesh of k-points changes the gradient by 11%.", "At Pt4, a coarser mesh of k-points changes the gradient by 5%.", "By Löwdin's projections in the DFT code, Pt1's d orbitals hold 8.99 electrons, and dxy + dx²−y² − (dxz + dyz)/2 − dz² is +0.11, with z along the axis of Vzz; Pt3's d orbitals hold 8.97 electrons, and dxy + dx²−y² − (dxz + dyz)/2 − dz² is +0.10, with z along the axis of Vzz; Pt5's d orbitals hold 8.98 electrons, and dxy + dx²−y² − (dxz + dyz)/2 − dz² is +0.10, with z along the axis of Vzz. These counts move charge from anions to cations, so they compare only between sites with like neighbours, and to about 0.03 electron. A positive imbalance makes Vzz more positive, but uneven p orbitals, which aren't counted, often outweigh it.", "The gradient at Pt1, Pt2, Pt3, Pt4, Pt5 and Pt6 is what is left of large parts that cancel.", "At Cu, a coarser mesh of k-points may change the gradient by up to a quarter, or by 0.04 × 10²¹ V/m² where it is small.", "We haven't compared a gradient at Pt1, Pt2, Pt3, Pt4, Pt5 and Pt6 with measurement, so the known error doesn't cover it."]}, "run_times": {"this_property": ["r²SCAN single point with electric field gradients (40 atoms, 196 k-points, spin-polarised): 3.1 min on 16 vCPUs (Intel Xeon).", "r²SCAN single point with electric field gradients on a coarser k-mesh as a check (40 atoms, 128 k-points, spin-polarised): 6.1 min on 16 vCPUs (Intel Xeon).", "r²SCAN single point (40 atoms, 432 k-points, spin-polarised): 8.4 min on 16 vCPUs (Intel Xeon).", "Together these used 4.7 vCPU-hours."]}}